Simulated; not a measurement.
{"title": "GeH₄(g) → GeH₃* + H*, at two neighbouring atoms of a step's edge (bare C and bare C) on otherwise H-covered 4H-SiC(0001) with bilayer steps", "sort": "dissociative adsorption", "process": "epitaxy on 4H-SiC from the vapour, or its doping, pretreatment or contamination", "equation": "GeH₄(g) → GeH₃* + H*", "surface": "H-covered 4H-SiC(0001) with bilayer steps: the face that ends in Si, with a strip of the top bilayer, four zigzag chains wide, that runs along ⟨11-20⟩ and repeats every eight. The slab is two atomic layers thinner between the strips. The site is at the edge that ends in atoms with one dangling bond each. At the other edge, a top atom of Si is bonded to the lower terrace, and one of C bears two H. The terraces are far narrower than an off-axis wafer's, and only one of the polytype's two sorts of bilayer is on top. Each dangling bond bears H, except at the reacting site. The site is two neighbouring atoms of a step's edge (C and C), which are bare. What it costs to uncover a site isn't counted. In the equation, * marks a group on the surface.", "molecules": ["germane"], "series": [{"series": "dissociative adsorption, as the face changes (reaction: GeH₄(g) → GeH₃* + H*; crystal: 4H-SiC; cover of the other sites: H)", "what_changes": "the face", "here": "(0001) with bilayer steps, at two neighbouring atoms of a step's edge (bare C and bare C)"}, {"series": "dissociative adsorption, as the reaction changes (crystal: 4H-SiC; face: (0001) with bilayer steps; cover of the other sites: H; at two neighbouring atoms of a step's edge (bare C and bare C))", "what_changes": "the reaction", "here": "GeH₄(g) → GeH₃* + H*"}, {"series": "dissociative adsorption, as the site changes (reaction: GeH₄(g) → GeH₃* + H*; crystal: 4H-SiC; face: (0001) with bilayer steps; cover of the other sites: H)", "what_changes": "the site", "here": "at two neighbouring atoms of a step's edge (bare C and bare C)"}], "method": {"slab": "The slab has 6 atomic layers, and was built at the bulk's r²SCAN+rVV10 lattice constants. Its lowest two layers are held, as is the underside's ending of H. The top's reconstruction and cover were chosen, and weren't tested against others. For this record DFT relaxed all but the 96 held atoms of the slab's 222 (Si₈₀C₈₀H₆₂), in a periodic cell of 12.30 by 21.30 Å at 90° (2.62 nm²) that is 22.5 Å high.", "dft": "Plane-wave PAW DFT in our DFT code, with a cutoff of 510 eV (around which the plane waves fade out), the single k-point (0.25, 0.25), Gaussian smearing of 0.02 eV and a dipole correction. Each gas is one molecule in a box, at the same cutoff. Structures were converged on r²SCAN+rVV10's own forces, to 0.03 eV/Å unless a doubt says otherwise, by our optimiser, in which a learned potential only chooses the next point. Each energy is then a single point with a search for lower electronic states, magnetic ones included. The values in HSE06-D3(BJ), rev-vdW-DF2, RPBE and ωB97M-V are such single points on r²SCAN+rVV10's structures, and not those methods' own minima or saddles. RPBE has no dispersion term, so can put a state that dispersion binds, as it does a large adsorbed molecule, far too high.", "search": "Paths were searched with the potential PET-MAD (PET-MAD-S 1.6, learned from r²SCAN without spin), with D3(BJ) added. From 2 choices of reacting atoms it relaxed 284 poses with the bonds half made, tried to climb from 3 of them to saddles, and drove the bonds from 30 other starts, and found 27 paths, repeats included. One of the lowest paths was then tried in DFT. Each saddle has a negative curvature in DFT, and was followed down on both sides. A lower path, or another reaction altogether, may exist. Any barrier between the gas and the path's start wasn't searched for in DFT.", "zero_point_terms": "They are harmonic, from the vibrations of 15 atoms at and around the reacting bonds, with all the others held. Each is for r²SCAN+rVV10's own states, and needn't suit a method whose value is between others.", "warnings": "The optimiser's points go through the program's interface for dynamics, which can warn of a trajectory's energy whenever the search jumps to an unrelated structure. A real change of electronic state at a given structure shows against its single point, and is then listed as a doubt."}, "known_errors": ["This sort of step missed our check against measurements. Against 3 measured activation energies of hydrides' and HCl's sticking on Si(001) and Ge(001), with zero-point terms added and the lowest of our mechanisms for each, r²SCAN+rVV10 was off by 0.33 eV on average (98% of their mean size), and too low in each. On the same structures the error was 0.26 eV (77%) in HSE06-D3(BJ), 0.21 eV (62%) in rev-vdW-DF2, 0.19 eV (57%) in RPBE. An apparent activation energy of sticking is only a rough measure of the saddle's energy from the gas.", "In 94 random steps of this kind, a second search with two to four times the tries found a path more than 0.1 eV lower, or one with no barrier, in 6, where barriers averaged 1.0 eV. Six slower ones hadn't ended, and neither search can find a mechanism that wasn't among its routes.", "On our structures, mostly of non-metals, VASP's single points repeated 133 of r²SCAN+rVV10's barriers to 0.008 eV on average (1% of their mean size), and 159 reaction energies to 0.012 eV (1%). A finer k-mesh moved such values by under 0.01 eV on average (under 1%), and by 0.17 eV at most.", "Energies are electronic ones, extrapolated to no smearing, with no zero-point, thermal or entropy terms and no spin–orbit coupling. They hold for this slab and coverage, and the slab's size wasn't varied for this case."], "doubts": ["Some of these results are doubtful; see the notes after them."], "reacting_bonds": {"site_and_mechanism": "GeH₃ goes to a surface C atom and H to the other", "bonds_to_form": ["Ge223–C30", "H224–C31"], "bonds_to_break": ["Ge223–H224"]}, "outcome": "One saddle was found on the path.", "values": [{"quantity": "barrier, for a part of the step", "definition": "The energy of the saddle less that of intermediate 1.", "eV": {"r²SCAN+rVV10": 0.12, "HSE06-D3(BJ)": 0.08, "rev-vdW-DF2": 0.06, "RPBE": 0.23, "ωB97M-V": 0.21}, "agreement": "The slab's 4 methods with dispersion span 0.15 eV, or 125% of r²SCAN+rVV10's value.", "zero_point_term_to_add_eV": {"r²SCAN+rVV10": -0.07}}, {"quantity": "saddle's energy from the gas, for a part of the step", "definition": "The energy of the saddle less that of the reactants apart. It's negative where the saddle lies below the gas's level.", "eV": {"r²SCAN+rVV10": -0.09, "HSE06-D3(BJ)": -0.25, "rev-vdW-DF2": -0.16, "RPBE": 0.35, "ωB97M-V": -0.08}, "agreement": "The slab's 4 methods with dispersion agree on the sign, and span 0.17 eV. RPBE, without dispersion, has the opposite sign to r²SCAN+rVV10.", "zero_point_term_to_add_eV": {"r²SCAN+rVV10": -0.05}}, {"quantity": "reverse barrier, for a part of the step", "definition": "The energy of the saddle less that of the path's end.", "eV": {"r²SCAN+rVV10": 3.5, "HSE06-D3(BJ)": 3.77, "rev-vdW-DF2": 3.52, "RPBE": 3.24, "ωB97M-V": 4.06}, "agreement": "The slab's 4 methods with dispersion span 0.56 eV, or 16% of r²SCAN+rVV10's value.", "zero_point_term_to_add_eV": {"r²SCAN+rVV10": -0.24}}, {"quantity": "largest rise", "definition": "Each method's own largest rise from one state to a later one, between the reactants and the products, among the states that it calculated. In r²SCAN+rVV10 it's from intermediate 1 to the saddle.", "eV": {"r²SCAN+rVV10": 0.12, "HSE06-D3(BJ)": 0.08, "rev-vdW-DF2": 0.06, "RPBE": 0.35, "ωB97M-V": 0.21}, "agreement": "The slab's 4 methods with dispersion span 0.15 eV, or 125% of r²SCAN+rVV10's value.", "zero_point_term_to_add_eV": {"r²SCAN+rVV10": -0.07}}, {"quantity": "adsorption energy", "definition": "The energy of intermediate 1 less that of the reactants apart. It's negative where the gas binds, before it reacts. Only places near the reacting sites were searched.", "eV": {"r²SCAN+rVV10": -0.22, "HSE06-D3(BJ)": -0.33, "rev-vdW-DF2": -0.22, "RPBE": 0.13, "ωB97M-V": -0.28}, "agreement": "The slab's 4 methods with dispersion agree on the sign, and span 0.11 eV, or 50% of r²SCAN+rVV10's value. RPBE, without dispersion, has the opposite sign to r²SCAN+rVV10.", "zero_point_term_to_add_eV": {"r²SCAN+rVV10": 0.02}}, {"quantity": "reaction energy", "definition": "The energy of the path's end less that of the reactants apart. It's negative where the step releases energy. The product is the minimum in which this path ends, and may not be the lowest.", "eV": {"r²SCAN+rVV10": -3.59, "HSE06-D3(BJ)": -4.02, "rev-vdW-DF2": -3.68, "RPBE": -2.89, "ωB97M-V": -4.13}, "agreement": "The slab's 4 methods with dispersion agree on the sign, and span 0.54 eV, or 15% of r²SCAN+rVV10's value. RPBE, without dispersion, has the same sign as r²SCAN+rVV10.", "zero_point_term_to_add_eV": {"r²SCAN+rVV10": 0.19}}], "notes": ["Where two minima follow each other on the path, the saddle between them wasn't located. They can differ in conformation or in bonding.", "In the potential, 23 of the 27 paths that were found reached the product with no saddle.", "No rate is given, since the barrier or the vibrations that were calculated don't support one.", "RPBE's values are less sure, since the program warned of the saddle (changed order)."], "states": {"about": "All of these are r²SCAN+rVV10's, unless a key names another method. An atom's number is its place in the cell, and a bonded neighbour is any atom within about 1.3 times the sum of the covalent radii, which at a saddle can be a mere contact. Energies count from the surface before the step, with any arriving gas far away. An imaginary wavenumber is from DFT's curvature along a direction that the optimiser's model gave, so its size is a lower limit. Stiff vibrations are the harmonic ones above 1300 cm⁻¹, of the atoms around the reacting bonds alone. Bader's charges are left out where their basins were doubtful, and on a slab with covalent bonds between like atoms, where their signs can mislead. Löwdin's are on another scale, and are too positive by the electrons that their orbitals miss, as their mean shows. Atoms' moments are Hirshfeld's. A slab's gap and edges are those of the whole thin slab at its k-points, surface states and underside included, so they aren't the material's own. Those points omit Γ, so they can overstate even the slab's gap, and serve only to compare states. Where a molecule has no bound empty level, its LUMO is a state of its box. The dipole is the whole cell's, and is positive where its positive end is on top.", "in_order": [{"state": "the surface before the step", "is": "a minimum", "stiff_vibrations_per_cm": [2179, 2180, 2191], "bonded_neighbours_Å": {"C30": "Si15 1.84, Si14 1.85, Si46 1.85", "C31": "Si15 1.84, Si16 1.85, Si47 1.85"}, "loewdin_charges_e": {"C30": -0.78, "C31": -0.78, "mean of all atoms": 0.04}, "moments_muB": {"cell": 2.0, "C31": 0.61, "C30": 0.61, "Si15": 0.11}, "gap_eV": {"r²SCAN+rVV10": 1.62, "HSE06-D3(BJ)": 2.3}, "band_edges_from_the_vacuum_eV": {"r²SCAN+rVV10": {"highest_filled": -5.94, "lowest_empty": -4.33}, "HSE06-D3(BJ)": {"highest_filled": -6.32, "lowest_empty": -4.02}}, "dipole_e_Å": -2.42}, {"state": "the arriving gas", "is": "a molecule of GeH₄", "lengths_Å": {"Ge223–H224": 1.52}, "stiff_vibrations_per_cm": [2165, 2175, 2176, 2176], "bonded_neighbours_Å": {"Ge223": "H224 1.52, H227 1.52, H226 1.52, H225 1.52", "H224": "Ge223 1.52"}, "loewdin_charges_e": {"Ge223": 0.39, "H224": -0.04, "mean of all atoms": 0.04}, "homo_lumo_gap_eV": {"r²SCAN+rVV10": 8.5, "HSE06-D3(BJ)": 8.66}}, {"state": "the path's start", "is": "a minimum", "energy_eV": -0.19, "lengths_Å": {"Ge223–C30": 3.95, "H224–C31": 3.18, "Ge223–H224": 1.52}}, {"state": "intermediate 1", "is": "a minimum", "energy_eV": -0.22, "lengths_Å": {"Ge223–C30": 4.2, "H224–C31": 2.89, "Ge223–H224": 1.52}, "stiff_vibrations_per_cm": [2141, 2147, 2164, 2171, 2177, 2179, 2189], "bonded_neighbours_Å": {"C30": "Si15 1.84, Si14 1.85, Si46 1.85", "C31": "Si15 1.84, Si16 1.85, Si47 1.85", "Ge223": "H226 1.52, H225 1.52, H227 1.52, H224 1.52", "H224": "Ge223 1.52"}, "loewdin_charges_e": {"C30": -0.78, "C31": -0.78, "Ge223": 0.36, "H224": -0.06, "mean of all atoms": 0.04}, "moments_muB": {"cell": 2.0, "C31": 0.6, "C30": 0.6}, "gap_eV": {"r²SCAN+rVV10": 1.63, "HSE06-D3(BJ)": 2.31}, "dipole_e_Å": -2.41}, {"state": "the saddle", "is": "a saddle", "energy_eV": -0.09, "lengths_Å": {"Ge223–C30": 4.39, "H224–C31": 1.68, "Ge223–H224": 1.63}, "angles_deg": {"H224–Ge223–C30": 48, "Ge223–H224–C31": 164}, "imaginary_wavenumber_per_cm": 429, "stiff_vibrations_per_cm": [2126, 2147, 2161, 2172, 2177, 2183], "bonded_neighbours_Å": {"C30": "Si15 1.84, Si14 1.85, Si46 1.85", "C31": "Si15 1.85, Si16 1.85, Si47 1.86", "Ge223": "H226 1.52, H227 1.52, H225 1.53, H224 1.63", "H224": "Ge223 1.63"}, "loewdin_charges_e": {"C30": -0.78, "C31": -0.82, "Ge223": 0.34, "H224": 0.0, "mean of all atoms": 0.04}, "moments_muB": {"cell": -2.0, "C30": -0.61, "C31": -0.45, "Ge223": -0.22}, "gap_eV": {"r²SCAN+rVV10": 1.3, "HSE06-D3(BJ)": 1.95}, "dipole_e_Å": -2.39}, {"state": "intermediate 2", "is": "a minimum", "energy_eV": -0.88, "lengths_Å": {"Ge223–C30": 4.33, "H224–C31": 1.1, "Ge223–H224": 2.95}, "stiff_vibrations_per_cm": [2090, 2135, 2146, 2170, 2176, 2183, 2967], "bonded_neighbours_Å": {"C30": "Si15 1.85, Si14 1.85, Si46 1.85", "C31": "H224 1.10, Si15 1.87, Si16 1.87, Si47 1.88", "Ge223": "H226 1.52, H225 1.53, H227 1.53", "H224": "C31 1.10"}, "loewdin_charges_e": {"C30": -0.78, "C31": -0.94, "Ge223": 0.24, "H224": 0.2, "mean of all atoms": 0.04}, "moments_muB": {"cell": 2.0, "Ge223": 0.74, "C30": 0.6}, "gap_eV": {"r²SCAN+rVV10": 1.41, "HSE06-D3(BJ)": 1.98}, "dipole_e_Å": -2.4}, {"state": "the path's end", "is": "a minimum", "energy_eV": -3.59, "lengths_Å": {"Ge223–C30": 2.01, "H224–C31": 1.1, "Ge223–H224": 3.35}, "stiff_vibrations_per_cm": [2119, 2126, 2171, 2175, 2188, 2206, 3009], "bonded_neighbours_Å": {"C30": "Si14 1.89, Si15 1.89, Si46 1.92, Ge223 2.01", "C31": "H224 1.10, Si16 1.87, Si15 1.88, Si47 1.88", "Ge223": "H226 1.51, H225 1.53, H227 1.53, C30 2.01, Si14 2.98", "H224": "C31 1.10"}, "loewdin_charges_e": {"C30": -0.95, "C31": -0.94, "Ge223": 0.5, "H224": 0.21, "mean of all atoms": 0.04}, "gap_eV": {"r²SCAN+rVV10": 3.35, "HSE06-D3(BJ)": 3.98}, "dipole_e_Å": -2.39, "other_bonds_since_the_reactants": "Si14–Ge223 formed"}]}, "structures": {"about": "Positions in Å of the reacting groups and the atoms that hold them, with the vacuum along +z. The slab is periodic in its plane, so two bonded atoms may be printed a cell apart. The minima and saddles are r²SCAN+rVV10's.", "the path's start": "Si14 3.06 8.78 12.76; Si15 6.15 8.79 12.77; Si16 9.24 8.78 12.76; C30 4.61 9.51 12.06; C31 7.69 9.50 12.06; Si46 4.61 9.75 10.23; Si47 7.69 9.75 10.23; Ge223 5.44 12.08 14.94; H224 6.69 11.65 14.19; H225 5.04 10.98 15.92; H226 5.72 13.37 15.70; H227 4.31 12.30 13.95", "the saddle": "Si14 3.06 8.78 12.76; Si15 6.16 8.78 12.76; Si16 9.23 8.77 12.76; C30 4.61 9.50 12.06; C31 7.69 9.56 12.09; Si46 4.61 9.75 10.23; Si47 7.69 9.76 10.25; Ge223 7.47 12.01 14.25; H224 7.67 10.94 13.04; H225 8.40 11.61 15.39; H226 7.77 13.43 13.79; H227 6.01 11.90 14.70", "the path's end": "Si14 3.07 8.74 12.75; Si15 6.15 8.74 12.76; Si16 9.22 8.76 12.75; C30 4.61 9.69 12.21; C31 7.68 9.62 12.13; Si46 4.61 9.78 10.30; Si47 7.68 9.74 10.25; Ge223 4.52 11.22 13.51; H224 7.68 10.64 12.55; H225 5.54 10.91 14.61; H226 4.79 12.62 13.00; H227 3.13 11.22 14.14"}, "notes_on_the_results": {"doubts": ["The total spin changes between intermediate 2 and the path's end. The crossing between the spin states wasn't calculated, and may lie higher or slow the step.", "The program warned of the electronic state or energy of the saddle (changed order)."]}, "run_times": ["relaxations with the learned potential PET-MAD and D3(BJ) (222 atoms): 36 s on 8 vCPUs (Intel Xeon).", "r²SCAN+rVV10 relaxation in our DFT code, with the learned potential PET-MAD choosing the steps, 8 runs (222 to 227 atoms): 77 to 713 s each on 16 vCPUs (AMD EPYC, Intel Xeon).", "r²SCAN+rVV10 single point in our DFT code, with a search for lower electronic states, 13 runs (222 to 227 atoms): 247 to 633 s each on 16 vCPUs (AMD EPYC, AMD EPYC 9755, Intel Xeon).", "search for the step's paths with the learned potential PET-MAD and D3(BJ), 2 runs (227 atoms): 2,815 to 7,565 s each on 16 vCPUs (AMD EPYC).", "r²SCAN+rVV10 relaxation of a molecule in our DFT code, with the learned potential PET-MAD choosing the steps (5 atoms): 18 s on 8 vCPUs (AMD EPYC).", "r²SCAN+rVV10 single point of a molecule in our DFT code, with a search for lower electronic states (5 atoms): 19 s on 8 vCPUs (AMD EPYC).", "r²SCAN+rVV10 search for saddles and their ends in our DFT code, with the learned potential PET-MAD choosing the steps, 2 runs (227 atoms): 10,767 to 25,656 s each on 16 vCPUs (AMD EPYC, Intel Xeon).", "search for the lowest product with the learned potential PET-MAD and D3(BJ) (227 atoms): 914 s on 16 vCPUs (AMD EPYC).", "rev-vdW-DF2 single point of a molecule in our DFT code, with a search for lower electronic states (5 atoms): 11 s on 8 vCPUs (AMD EPYC).", "RPBE single point of a molecule in our DFT code, with a search for lower electronic states (5 atoms): 6 s on 8 vCPUs (AMD EPYC).", "HSE06-D3(BJ) single point of a molecule in our DFT code, with a search for lower electronic states (5 atoms): 16 s on 8 vCPUs (AMD EPYC).", "ωB97M-V single point of a molecule in our DFT code, with a search for lower electronic states (5 atoms): 36 s on 8 vCPUs (AMD EPYC).", "rev-vdW-DF2 single point in our DFT code, with a search for lower electronic states, 3 runs (222 to 227 atoms): 136 to 202 s each on 16 vCPUs (AMD EPYC, Intel Xeon).", "RPBE single point in our DFT code, with a search for lower electronic states, 3 runs (222 to 227 atoms): 154 to 303 s each on 16 vCPUs (AMD EPYC, Intel Xeon).", "HSE06-D3(BJ) single point in our DFT code, with a search for lower electronic states (222 atoms): 53 s on one H200.", "ωB97M-V single point in our DFT code, with a search for lower electronic states (222 atoms): 100 s on one H200.", "HSE06-D3(BJ) single point in our DFT code, with a search for lower electronic states, 2 runs (227 atoms): 704 to 1,290 s each on 16 vCPUs (AMD EPYC, Intel Xeon).", "a run of our DFT code that needed more memory, 2 runs (227 atoms): 1,329 to 1,518 s each on 16 vCPUs (AMD EPYC).", "ωB97M-V single point in our DFT code, with a search for lower electronic states, 2 runs (227 atoms): 2,654 to 3,219 s each on 32 vCPUs (Intel Xeon).", "r²SCAN+rVV10 force constants by finite differences in our DFT code, 7 runs (222 to 227 atoms): 1,500 to 5,240 s each on 16 vCPUs (AMD EPYC, Intel Xeon).", "r²SCAN+rVV10 force constants by finite differences in our DFT code (5 atoms): 53 s on 8 vCPUs (AMD EPYC).", "rev-vdW-DF2 single points on 4 structures in our DFT code, with a search for lower electronic states (227 atoms): 1,282 s on 16 vCPUs (Intel Xeon).", "RPBE single points on 4 structures in our DFT code, with a search for lower electronic states (227 atoms): 909 s on 16 vCPUs (AMD EPYC).", "HSE06-D3(BJ) single points on 4 structures in our DFT code, with a search for lower electronic states (227 atoms): 126 s on one H100.", "ωB97M-V single points on 4 structures in our DFT code, with a search for lower electronic states (227 atoms): 454 s on one H100."]}